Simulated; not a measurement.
{"formula": "Cu2HgGeSe2S2", "space_group": "C2", "property": "second-order optical susceptibility", "method": {"name": "r²SCAN perturbation theory to third order, for the electrons at low frequency with the ions held", "program": "The DFT code, with our own scripts for the figures over directions", "known_error": "The error of these figures isn't known, since our tests against measurement counted no such run."}, "notes": ["The response has local fields but no excitons, and keeps r²SCAN's own gap, which is about 0.1 eV on its k-mesh, though a mesh can miss the band edges.", "Copper's filled 3d levels lie too high in r²SCAN, which often makes the gap far too narrow, so the electrons' response may be several times too large.", "The values leave out spin–orbit coupling.", "The remaining notes are on the crystal's structure and ground state.", "The ground state's two gaps alone don't show whether spin–orbit coupling has inverted the bands.", "r²SCAN puts Cu's and Ag's filled d levels too high, so such a compound's gap is typically 0.6 to 1.1 eV too narrow, and can close."], "caution": "Some of these results are doubtful; see the notes after them.", "structure": {"cell": {"a": 12.11, "b": 5.64, "c": 5.656, "beta": 117.1}, "sites": [["Cu", "4c", 0.2505, 0, 0.2803], ["Hg", "2a", 0, 0.5024, 0], ["Ge", "2b", 0, 0.0176, 0.5], ["Se", "4c", 0.1398, 0.7805, 0.8652], ["S", "4c", 0.1323, 0.234, 0.4036]], "relaxed_in": "r²SCAN", "starting_structure": "a calculated one from the Open Quantum Materials Database"}, "values": {"powder_d_pm_per_V": null, "largest_d_with_pump_and_harmonic_polarised_alike_pm_per_V": null}, "ground_state": {"method": "r²SCAN", "program": "dft", "energy_above_hull_meV_per_atom": 19, "magnetic_order": "none"}, "notes_on_the_results": {"notes": ["This run failed a check, so its figures are only in these notes, as calculated, and aren't given as values. In r²SCAN the gap is only 0.06 eV, under our limit of 0.3 eV, below which a response of third order may be far off. In r²SCAN the least direct gap is only 0.06 eV, under our limit of 0.7 eV, below which a response of third order depends strongly on the gap, and may not be converged.", "d = χ⁽²⁾/2 in pm/V, with x along a, y along b and z normal to both: d₂₃ = +5265, d₂₂ = +2481, d₁₄ = +822, d₁₆ = +599, and symmetry gives the rest.", "Kurtz and Perry's root mean square over orientations, as for a powder, is 3944 pm/V. With the pump and its harmonic polarised alike, d reaches 6782 pm/V, at θ = 40° from z and φ = 78° from x.", "The electrons' refractive index at low frequency is 3.638 for light polarised at θ = 61° from z and φ = 180° from x; 3.737 along b; 4.099 at θ = 29° from z and φ = 0° from x (x lies along a, and z is normal to a and b). Miller's ratio, the powder's d over the cube of the mean susceptibility of 13.7, is 1.545 pm/V. The run bounds its own numerical error at 10.3 pm/V in an entry of d."]}, "run_times": {"this_property": ["r²SCAN DFPT Raman tensors and χ⁽²⁾ with their ground state (8 atoms, 4×4×4 k-mesh, 9×9×9 k-mesh for the density and further k-points of its own for the field's response): 22 min on 16 vCPUs (AMD EPYC)."]}}